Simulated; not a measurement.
{"formula": "CuCdF6", "space_group": "R-3", "property": "plasma frequency and Fermi velocity", "method": {"name": "r²SCAN", "program": "The DFT code and BoltzTraP2 26.3.1", "known_error": "In our tests on 28 metals, its plasma frequencies missed the measured ones by 13% in the median and were mostly too high, most of all in the magnets Fe and FeSn, at 1.7 and 2.6 times the measured."}, "notes": ["BoltzTraP2 interpolated the bands from 2908 irreducible k-points. The sums over the Fermi surface are at 300 K, without spin–orbit coupling, averaged over magnetic domains. The plasma frequency is Drude's, unscreened. All electrons are taken to have one mean free path λ, which isn't calculated. Correlations that make electrons heavier are left out.", "These are the figures of the magnetic order that is given, and can change much with that order.", "The remaining notes are on the crystal's structure and ground state.", "Without a U, r²SCAN can turn an insulating oxide or halide with moments into a metal.", "r²SCAN can give a metal moments that are too large, or that the real one lacks, and can choose the wrong order."], "caution": "Some of these results are doubtful; see the notes after them.", "structure": {"cell": {"a": 5.04, "c": 13.968}, "sites": [["Cu", "3a", 0, 0, 0], ["Cd", "3b", 0, 0, 0.5], ["F", "18f", -0.0032, 0.2933, 0.076]], "relaxed_in": "r²SCAN", "starting_structure": "a calculated one from the Alexandria database"}, "values": {"plasma_frequency_eV": 0.92, "rms_fermi_velocity_1e5_m_per_s": 1.42, "resistivity_times_mean_free_path_1e-16_ohm_m2": 91.0, "lowest_plasma_frequency_eV": 0.87, "highest_plasma_frequency_eV": 1.01, "resistivity_times_mean_free_path_along_best_axis_1e-16_ohm_m2": 76.5, "resistivity_times_mean_free_path_along_worst_axis_1e-16_ohm_m2": 101, "spin_polarisation_of_current_percent": 100}, "ground_state": {"method": "r²SCAN", "program": "dft", "energy_above_hull_meV_per_atom": 53, "magnetic_order": "ferromagnetic"}, "notes_on_the_results": {"notes": ["The plasma frequency is 0.87 eV in the ab plane and 1.01 along c, with a root mean square of 0.92.", "The resistivity times λ is 101 × 10⁻¹⁶ Ω m² in the ab plane and 76.5 along c, with a harmonic mean of 91.0.", "The mean plasma frequency is 0.92 eV for the majority spin and 0.00 eV for the minority spin, which add in squares. In these sums the two spins have 0.21 and 0.00 states per eV and atom. With one relaxation time, the current's spin polarisation is 100%, in favour of the majority spin.", "In this method it has few carriers, whose number rests on a slight overlap of the bands, so these figures are only rough.", "The remaining notes are on the crystal's structure and ground state.", "A distortion to a lower symmetry strains the crystal by up to 2.2% and shifts atoms by up to 0.03 Å, which is averaged out in the structure that is given."]}, "run_times": {"this_property": ["r²SCAN single point with band energies, 8 runs (8 atoms, 900 k-points, spin-polarised): from 13 s (bands at 406 k-points) to 95 s (bands at 970 k-points) on 16 vCPUs, summing to 6.2 min.", "BoltzTraP2, band interpolation and Boltzmann transport, 3 runs (8 atoms, 2 bands): from 3 s (406 irreducible k-points) to 35 s (2,908 irreducible k-points) on 4 vCPUs, summing to 43 s.", "Together these used 1.7 vCPU-hours."]}}